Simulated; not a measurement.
{"formula": "Ca2Sb2O7", "space_group": "Fd-3m", "property": "lattice thermal conductivity", "of": {"temperature_K": 300}, "method": {"name": "the phonons' Boltzmann equation with three-phonon, four-phonon and isotope scattering, and wave-like tunnelling between branches, on forces from r²SCAN", "program": "The DFT code, phono3py 4.13 and FourPhonon 1.3, with our own scripts for the force constants", "known_error": "In our test of r²SCAN near 300 K on 44 crystals that are bonded in three dimensions, it lay typically 13% above single crystals' measured values and 50% above polycrystals', and one in ten was off by a factor of 2."}, "notes": ["The crystal is taken as perfectly ordered, and any mixing of its elements on one kind of site, as in a solid solution, would usually lower the conductivity, and greatly if their masses differ widely.", "The conductivity is a mean over directions, for the perfect lattice as it is at 0 K, whether or not that survives to this temperature.", "The force constants were fitted to the forces in 32 randomly displaced supercells, with Born charges found by perturbation theory with r²SCAN.", "The strongest bonds set the cubic forces' share, which says little of a loosely held atom.", "The carriers' medians are weighted by the heat that each mode carries, and that of the free path needn't be the product of the other two. These medians follow whichever modes still carry the heat, so more scattering can raise them.", "Branches are counted from the lowest at each wavevector.", "The phonons' mesh has 343 wavevectors, and a listed mode's share of the heat is that of all its equivalent wavevectors together. The modes nearest Γ also stand for the longer waves that the mesh misses, so their shares, and those of the lowest frequencies, depend on the mesh.", "Tunnelling between branches is in the conductivity, and is left out of the shares of the heat and of the medians.", "The grains' walls are taken to scatter every phonon.", "An element's sites are numbered in the order in which the structure lists them.", "Wavevectors q are in the reciprocal axes of the conventional cell.", "The values leave out spin–orbit coupling."], "caution": "The crystal's structure or ground state is in some doubt; see the notes after the results.", "values": {"conductivity_W_per_m_K": 11, "isotopically_pure_conductivity_W_per_m_K": 11, "conductivity_in_100_nm_grains_W_per_m_K": 6.5, "frequency_below_which_heat_is_carried_in_100_nm_grains_cm-1": {"50%": 109, "90%": 292}, "percent_of_heat_by_the_lowest_three_branches_in_100_nm_grains": 63, "lattice_thermal_diffusivity_mm2_per_s": 4.6, "isochoric_heat_capacity_MJ_per_m3_K": 2.49, "heat_carriers": {"median_free_path_nm": 68, "median_speed_km_per_s": 3.9, "median_lifetime_ps": 13, "percent_of_heat_capacity_that_carries_half_the_heat": 0.69}, "frequency_below_which_heat_is_carried_cm-1": {"50%": 80, "90%": 217}, "percent_of_heat_by_frequency_cm-1": {"0 to 50": 20, "50 to 100": 43, "100 to 150": 18, "150 to 200": 8, "200 to 250": 3, "250 to 300": 3, "300 to 350": 3, "over 350": 2}, "percent_of_heat_by_branch": {"1": 27, "2": 26, "3": 25, "4": 2, "5": 0, "6": 1, "7 to 66": 19}, "modes_that_carry_the_most_heat": [{"branch": 1, "at": "q = (1/7, 1/7, 1/7)", "equivalent_wavevectors": 8, "frequency_cm-1": 34, "speed_km_per_s": 4.1, "lifetime_ps": 82, "percent_of_heat": 8.0}, {"branch": 2, "at": "q = (1/7, 1/7, 1/7)", "equivalent_wavevectors": 8, "frequency_cm-1": 34, "speed_km_per_s": 4.1, "lifetime_ps": 82, "percent_of_heat": 8.0}, {"branch": 3, "at": "q = (2/7, 0, 0)", "equivalent_wavevectors": 6, "frequency_cm-1": 68, "speed_km_per_s": 7.2, "lifetime_ps": 33, "percent_of_heat": 6.7}, {"branch": 1, "at": "q = (2/7, 2/7, 0)", "equivalent_wavevectors": 12, "frequency_cm-1": 54, "speed_km_per_s": 3.9, "lifetime_ps": 56, "percent_of_heat": 5.6}, {"branch": 3, "at": "q = (1/7, 1/7, 1/7)", "equivalent_wavevectors": 8, "frequency_cm-1": 62, "speed_km_per_s": 7.6, "lifetime_ps": 16, "percent_of_heat": 5.5}, {"branch": 3, "at": "q = (3/7, 1/7, 1/7)", "equivalent_wavevectors": 24, "frequency_cm-1": 110, "speed_km_per_s": 6.0, "lifetime_ps": 12, "percent_of_heat": 5.1}, {"branch": 3, "at": "q = (2/7, 2/7, 0)", "equivalent_wavevectors": 12, "frequency_cm-1": 96, "speed_km_per_s": 6.4, "lifetime_ps": 13, "percent_of_heat": 3.6}, {"branch": 2, "at": "q = (3/7, 1/7, 1/7)", "equivalent_wavevectors": 24, "frequency_cm-1": 66, "speed_km_per_s": 4.2, "lifetime_ps": 16, "percent_of_heat": 3.5}], "heat_capacity_weighted_anharmonic_linewidth_percent_of_frequency": 1.2, "cubic_forces_at_classical_thermal_displacements_percent_of_harmonic": 14, "four_phonon_percent_of_heat_carrying_phonons_scattering": 6, "tunnelling_percent_of_conductivity": 4}, "structure": {"origin_choice": 2, "cell": {"a": 10.344}, "sites": [["Ca", "16c", 0, 0, 0], ["Sb", "16d", 0.5, 0.5, 0.5], ["O", "8a", 0.125, 0.125, 0.125], ["O", "48f", 0.4271, 0.125, 0.125]], "relaxed_in": "r²SCAN", "starting_structure": "a calculated one from the Materials Project"}, "ground_state": {"method": "r²SCAN", "program": "dft", "energy_above_hull_meV_per_atom": 27, "magnetic_order": "none"}, "notes_on_the_results": {"notes": ["The conductivity would be 7% higher without four-phonon scattering, and unchanged in the relaxation-time approximation.", "Our own correction for the longest sound waves, which phono3py's mesh samples poorly, gives 16% of the conductivity.", "Tunnelling isn't calculated again for the mean values without four-phonon scattering, with one isotope of each element and in grains, but is held at 0.45 W/(m K).", "By the fitted force constants, the lowest optical mode at Γ is 140 cm⁻¹, with 56% of its kinetic energy on Ca, 28% on Sb and 15% on O (13% on O1); and the lowest mode of the waves that double the cell, at L, is 92 cm⁻¹, moving the atoms mostly across the wavevector, with 73% of its kinetic energy on Sb and 19% on O (19% on O2).", "A separate calculation of its harmonic spectrum, by frozen waves, found no imaginary mode at its own wavevectors.", "The remaining notes are on the crystal's structure and ground state.", "The crystal lies 27 meV per atom above another structure of this formula, one from the Materials Project in space group Imma.", "At its size, the gap in r²SCAN is typically 20 to 40% too narrow, by our tests, and can be under half the real one."]}, "run_times": {"this_property": ["Drawing of randomly displaced supercells: 2 s on 4 vCPUs (Intel Xeon).", "r²SCAN single point, 36 runs: from 14 s (66 atoms, 9 k-points) to 53 s (110 atoms, 9 k-points) on 16 vCPUs, summing to 19 min.", "r²SCAN DFPT permittivity and Born charges with their ground state (22 atoms, 5×5×5 k-mesh, 7×7×7 k-mesh for the density and further k-points of its own for the field's response): 90 s on 16 vCPUs (AMD EPYC).", "phono3py and FourPhonon, phonon Boltzmann transport with three-phonon scattering and randomly sampled four-phonon processes, after a fit of force constants to given forces (22 atoms, 343 three-phonon q-points): 69 s on 16 vCPUs (Intel Xeon).", "Together these used 5.8 vCPU-hours."]}}